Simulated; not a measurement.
{"formula": "C8H8CoN4O2S2", "space_group": "P2_1/c", "property": "relaxed structure and formation energy", "method": {"name": "r²SCAN+rVV10", "program": "dft", "known_error": "On molecular and organic crystals with hydrogen in our tests, none with a Hubbard U, it put 14 formation energies 0.1 eV per atom below their measured enthalpies, and made volumes 5% too small, on average. Its competing phases and elements may have used one too. Put on one zero, their energies agreed within 0.13 meV per atom in nine of ten, but about one magnetic run in fifty ended in another state."}, "notes": ["The hull is built from a list of measured and predicted phases of these elements, in the same method. Most of those were relaxed by a learned potential and then loosely by DFT, which in a few left the potential's cell as it was.", "In our tests the cohesive energies of 22 transition metals missed by 0.4 eV per atom on average, and a compound carries its elements' errors in proportion.", "The formation energy leaves out zero-point energy, which matters with so much hydrogen.", "An organic compound can lie far above the hull and still keep, since its bonds change only over high barriers.", "The groups are judged by their atoms' distances, and leave out bonds to metals.", "A label such as C1 counts that element's sites, in the structure's order.", "Our list of phases has no other structure of this formula, so none was compared.", "Its gap is called direct or indirect in the zone of the magnetic cell, which is twice as large as the crystal's primitive cell and folds its bands.", "Without a U, the gap in r²SCAN+rVV10 of a compound with moments on an open d shell can be several times too narrow.", "r²SCAN+rVV10 can choose the wrong magnetic order, or give one to a crystal that really has none."], "values": {"formation_energy_eV_per_atom": -0.057, "energy_above_hull_meV_per_atom": 371, "cohesive_energy_eV_per_atom": 4.71, "band_gap_eV": 1.41, "gap_is_direct": true, "least_direct_gap_eV": 1.41, "density_g_per_cm3": 1.92, "volume_Å3_per_atom": 10.89, "magnetic_order": "antiferromagnetic", "kind_of_order_is_decided_in_this_method": true, "net_moment_μB_per_formula_unit": 0.0, "covalent_groups_of_non_metals_per_formula_unit": {"C6H8N2O2": 1, "CNS": 2}, "dimensions_of_bonding": 2, "is_polar": false, "nearest_neighbours_Å": {"C–H": 1.08, "C–N": 1.17, "O–N": 1.3, "C–S": 1.63, "Co–N": 1.99}, "neighbours": {"Co": "2 N at 1.99 Å, 2 O at 2.06 Å and 2 S at 2.61 Å [CoN₂O₂S₂ octahedron]", "C1": "3 H at 1.09 Å and 1 C at 1.48 Å", "C2": "1 N at 1.36 Å and 2 C at 1.37 and 1.48 Å", "C3": "1 H at 1.08 Å, 1 N at 1.35 Å and 1 C at 1.37 Å (N–C–C 122°)", "C4": "1 N at 1.17 Å and 1 S at 1.63 Å (N–C–S 180°)", "O": "1 N at 1.30 Å and 1 Co at 2.06 Å (N–O–Co 123°)", "N1": "1 O at 1.30 Å and 2 C at 1.35 and 1.36 Å", "N2": "1 C at 1.17 Å and 1 Co at 1.99 Å (C–N–Co 164°)", "H1, H2, H3 and H4": "1 C at 1.08 to 1.09 Å", "S": "1 C at 1.63 Å and 1 Co at 2.61 Å (C–S–Co 102°)"}, "lowest_mixture_of_other_formulas": [{"formula": "NH4CH2O2N", "space_group": "Ibam", "share_of_atoms": 0.44, "formation_energy_eV_per_atom": -0.731, "structure_is_from": "the Materials Project"}, {"formula": "C", "share_of_atoms": 0.24}, {"formula": "C3H6N6", "space_group": "P2_1/c", "share_of_atoms": 0.2, "formation_energy_eV_per_atom": -0.23}, {"formula": "CoS2", "space_group": "Pa-3", "share_of_atoms": 0.12, "formation_energy_eV_per_atom": -0.504, "structure_is_from": "the Materials Project"}], "energy_above_that_mixture_meV_per_atom": 371}, "structure": {"cell": {"a": 5.693, "b": 14.158, "c": 6.802, "beta": 96.58}, "sites": [["Co", "2a", 0, 0, 0], ["C", "4e", 0.2151, 0.1662, 0.4506], ["C", "4e", 0.366, 0.0813, 0.4741], ["C", "4e", 0.4094, 0.5821, 0.9277], ["C", "4e", 0.4809, 0.1091, 0.0147], ["O", "4e", 0.0665, 0.5066, 0.804], ["N", "4e", 0.2781, 0.5026, 0.8996], ["N", "4e", 0.2875, 0.0792, 0.9905], ["H", "4e", 0.05, 0.1527, 0.5128], ["H", "4e", 0.1694, 0.1834, 0.2946], ["H", "4e", 0.3068, 0.2257, 0.5257], ["H", "4e", 0.3288, 0.646, 0.865], ["S", "4e", 0.2509, 0.6507, 0.4529]], "relaxed_in": "r²SCAN+rVV10", "before_relaxation": {"source": "a measured one from the Crystallography Open Database", "space_group": "P2_1/c", "cell": {"a": 5.713, "b": 14.346, "c": 6.972, "beta": 97.47}, "sites": [["Co", "2a", 0, 0, 0], ["C", "4e", 0.2141, 0.1642, 0.4523], ["C", "4e", 0.3642, 0.0798, 0.4742], ["C", "4e", 0.4103, 0.5804, 0.9273], ["C", "4e", 0.4818, 0.1098, 0.0145], ["O", "4e", 0.0654, 0.5073, 0.8016], ["N", "4e", 0.2793, 0.5024, 0.8995], ["N", "4e", 0.2922, 0.0804, 0.995], ["H", "4e", 0.0694, 0.1526, 0.5044], ["H", "4e", 0.1795, 0.1798, 0.3176], ["H", "4e", 0.296, 0.2152, 0.5205], ["H", "4e", 0.3466, 0.6365, 0.8785], ["S", "4e", 0.2486, 0.6526, 0.4599]]}}, "measured": ["Measured at 298 K: a = 5.713 Å, b = 14.346 Å, c = 6.972 Å and β = 97.47° (Shi et al., The journal of physical chemistry. A, 2006; COD 1505728). The relaxed volume is 3.9% smaller. In the measured cell, the relaxed fractional coordinates put every atom but H within 0.06 Å of its measured place, and every H within 0.19 Å. A measured place of H is often rough, above all where it was found with X-rays, which hardly see H and put it too near the atom that it is bonded to."], "notes_on_the_results": {"notes": ["DFT reaches this structure both by itself and after a learned potential has taken the relaxation's first steps. No distortion of lower symmetry was looked for, except any that an order of spins or orbitals brings, so the crystal may be unstable against one.", "The strongest bonds, judged by their lengths, form layers, and the shortest contact between those is H–H at 2.44 Å. Between atoms other than H it is C–C at 3.53 Å.", "The formation energy is relative to ferromagnetic fcc Co (lower in r²SCAN+rVV10 than its usual form), graphite, O₂ molecules, N₂ molecules, H₂ molecules and orthorhombic S₈."]}, "run_times": {"relaxation_and_ground_state": ["The learned potential PET-OMat, first guess at the structure, which DFT may not use (50 atoms): 25 s on 4 vCPUs (AMD EPYC).", "r²SCAN+rVV10 single point, 15 runs: from 7 s (50 atoms, 12 k-points, light settings) to 38 s (100 atoms, 12 k-points, spin-polarised, light settings) on 16 vCPUs (AMD EPYC), summing to 4.5 min.", "r²SCAN+rVV10 relaxation, 7 runs (spin-polarised): from 23 s (50 atoms, 12 k-points, 9 steps) to 4.4 min (100 atoms, 48 k-points, 5 steps) on 16 vCPUs (AMD EPYC), summing to 11 min.", "r²SCAN+rVV10 single point with band energies, 3 runs (100 atoms, 48 k-points, spin-polarised): from 4.1 min (bands at 26 k-points) to 11 min (bands at 37 k-points) on 16 vCPUs, summing to 20 min.", "Together these used 9.6 vCPU-hours."]}}